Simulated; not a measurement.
{"formula": "BaMg3Ga", "space_group": "P2_1/m", "property": "optical response and colour of a metal", "method": {"name": "r²SCAN", "program": "dft", "known_error": "In our tests on 21 metals, its reflectance near 633 nm missed the measured one by 4 percentage points in the median, but by 19 to 28 in copper, TiN and AuAl₂, and in an earlier test by 38 in VN."}, "notes": ["The spectrum is that of independent particles, without local fields or spin–orbit coupling. The free electrons' damping isn't calculated, but taken as 0.1 eV. The transitions between bands are smeared by 0.1 eV, and their lifetimes, which would smooth peaks and dips, are left out.", "A reflectance is a flat surface's at normal incidence, and the colour is that of its mirror reflection in daylight. They and ε are means over polarisations. The film is free-standing and has that mean ε, and the sunlight is AM1.5G. The sphere is far smaller than the wavelength, and a value for a range is a mean over photon energy.", "The lowest plasmon is taken as the first energy at which ε₁ rises through zero with an ε₂ under 2, or under 5 if that zero is sharp. The strongest peak of energy loss can lie far higher. Over 8 eV ε₁ often grazes zero, so the plasmon can be many eV wide, and another zero could have counted. Its energy hasn't been tested against measurement."], "values": {"unscreened_plasma_energy_of_free_electrons_eV": 3.07, "least_unscreened_plasma_energy_over_polarisations_eV": 2.02, "polarisation_of_plasmon_and_onset": "in the direction in which the crystal conducts best", "lowest_plasmon_eV": 10.22, "interband_onset_eV": null, "reflectance_percent": {"450 nm": 67, "550 nm": 63, "633 nm": 62, "650 nm": 61}, "permittivity_at_633_nm": {"ε1": -4.1, "ε2": 27}, "interband_ε2": {"0.5 eV": 59, "0.75 eV": 40, "1 eV": 31, "1.25 eV": 27, "1.5 eV": 25, "2 eV": 27, "3 eV": 9.8, "5 eV": 2.4}, "plasmonic_quality_−ε1/ε2_at_633_nm": 0.15, "colour_CIELAB": {"L*": 84, "a*": 0, "b*": -3, "C*": 3}, "sunlight_absorbed_by_an_opaque_piece_percent": 37, "daylight_through_a_10_nm_film_percent": 19, "width_of_hyperbolic_range_eV": 0.0, "absorption_of_a_small_sphere_in_water_um2_per_um3": {"400 to 700 nm": 14, "700 to 1350 nm": 5.2}, "mean_interband_ε2_from_800_to_2500_nm": 34}, "structure": {"cell": {"a": 7.881, "b": 4.654, "c": 7.986, "beta": 108.69}, "sites": [["Ba", "2e", 0.1937, 0.25, 0.1676], ["Mg", "2e", 0.0977, 0.25, 0.6336], ["Mg", "2e", 0.6463, 0.25, 0.109], ["Mg", "2e", 0.6559, 0.25, 0.4787], ["Ga", "2e", 0.4718, 0.25, 0.7364]], "relaxed_in": "r²SCAN", "starting_structure": "a calculated one from the Alexandria database"}, "ground_state": {"method": "r²SCAN", "program": "dft", "energy_above_hull_meV_per_atom": 40, "magnetic_order": "none"}, "notes_on_the_results": {"notes": ["The free electrons' plasma energy is 3.07 eV (3.8 along b, 3.1 at 48° from a and 2.0 at 30° from c). The plasmon is given for light polarised in the direction in which the crystal conducts best. That polarisation's ε₁ first rises through zero at 1.21 eV, but with an ε₂ of 19 that is too damped to count as a plasmon. The lowest zero that is sharp, or has little loss, is the plasmon at 10.22 eV.", "For light polarised in the direction in which the crystal conducts best, the ε₂ of the transitions between bands is already over 1 at 0.3 eV, the lowest energy that is looked at, so no onset is given. A clear window, in which it stays under 1 just above the plasmon, is looked for only where the plasmon lies under 5 eV.", "At 633 nm, by axis, ε is −7.0 + 21i at 6° from a, −5.9 + 30i nearly perpendicular to the ab plane and 0.61 + 31i along b. Depending on the polarisation, the reflectance runs from 60 to 64%, a contrast of 4 points.", "The absorption of a small sphere of it in water has no strong, clear peak between 0.5 and 5 eV, but rises to 219 μm² per μm³ by 5 eV. The sphere's plasmon needs ε₁ near −3.5 and a small ε₂.", "From 0.3 eV, the lowest energy that is looked at, to 1.97 eV, ε₁ is negative for one polarisation and positive for another. But to count as hyperbolic it has to be larger in size than ε₂ in both, and no such range is 0.05 eV wide. Within that stretch it comes nearest at 0.38 eV, where ε is −99 + 100i along b and 30 + 70i at 15° from c."]}, "run_times": {"this_property": ["r²SCAN single point with independent-particle optics (10 atoms, 240 k-points, 86 empty bands): 10 min on 16 vCPUs (AMD EPYC)."]}}